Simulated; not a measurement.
{"formula": "AgInSn2Br6", "space_group": "R3", "property": "refractive index and optical absorption", "method": {"name": "r²SCAN+rVV10 by independent particles, moved to HSE06's gap, without excitons, local fields, phonons or spin–orbit coupling", "program": "dft", "known_error": "In our tests on 54 crystals with direct gaps over 1.2 eV, it missed the refractive index measured below the gap by 3% on average, while Abbe numbers were about a quarter too high, and absorption near the edge was often only half the measured."}, "notes": ["The onsets share the error of HSE06's gap. In our tests on 80 compounds of Cu or Ag, HSE06 missed the measured gap by 0.35 eV on average, and was usually too narrow.", "If this is a halide perovskite, its gap with the coupling is far too narrow: in our tests by 0.5 eV with germanium, and in static cubic cells by 1.1 to 2.1 with tin and 1.5 with lead.", "The remaining notes are on the crystal's structure and ground state.", "r²SCAN+rVV10 puts Cu's and Ag's filled d levels too high, so such a compound's gap is typically 1 to 2 eV too narrow, and can close.", "With spin–orbit coupling a gap in r²SCAN+rVV10 is usually too narrow, so it needn't be nearer the real one than the gap without."], "caution": "Some of these results are doubtful; see the notes after them.", "structure": {"cell": {"a": 7.33, "c": 21.33}, "sites": [["Ag", "3a", 0, 0, 0], ["In", "3a", 0, 0, 0.4858], ["Sn", "3a", 0, 0, 0.1845], ["Sn", "3a", 0, 0, 0.6677], ["Br", "9b", 0.0349, 0.3301, 0.9194], ["Br", "9b", 0.0278, 0.7002, 0.7413]], "relaxed_in": "r²SCAN+rVV10", "starting_structure": "a calculated one from the Alexandria database"}, "values": {"refractive_index_at_long_wavelengths": 2.34, "electronic_permittivity": 5.48, "refractive_index_at_589_nm": 2.58, "refractive_index_at_589_nm_by_polarisation": {"across c": 2.56, "along c": 2.62}, "birefringence_at_long_wavelengths": 0.03, "birefringence_at_589_nm": 0.061, "abbe_number": null, "onset_of_direct_absorption_at_1_per_μm_eV": 2.52, "onset_above_band_gap_eV": 0.13, "onset_of_direct_absorption_at_10_per_μm_eV": 2.88, "direct_absorption_at_589_nm_per_μm": 0, "efficiency_of_an_ideal_solar_cell_0.5_μm_thick_by_direct_absorption_percent": 12.3}, "ground_state": {"method": "r²SCAN+rVV10", "program": "dft", "energy_above_hull_meV_per_atom": 101, "magnetic_order": "none"}, "notes_on_the_results": {"notes": ["Every transition is moved up by 0.35 eV, which makes the least direct gap 2.39 eV, as in HSE06. That is also its band gap.", "The transition across r²SCAN+rVV10's least direct gap, at Γ, is allowed: its Kane energy 2|p|²/m is 1.59 eV, as a mean over polarisations (0.00 across c and 4.8 along c).", "Some polarisation reaches 1 per μm at 2.41 eV, and at 2.58 eV all of them do, a spread of 0.17 eV. By axis, it is first reached at 2.58 eV across c and 2.41 eV along c.", "Up to 9 eV, the mean ε₂, smoothed by 0.1 eV, has peaks of 6.0 at 4.0 eV and 7.1 at 5.4 eV.", "The mean index rises by 0.3079 from 656 to 486 nm, for an Abbe number of 5.1, which doesn't count, since the crystal absorbs at or near those wavelengths.", "Sunlight (AM1.5G) offers 7.7 mA/cm² above the band gap of 2.39 eV, of which a film 500 nm thick on a mirror, with no reflection at its front, absorbs 6.4. With only the radiative loss of a perfect absorber with that gap, a film's efficiency would be 12.3%.", "Spin–orbit coupling, which is left out, narrows the least direct gap by 0.11 eV, and may move the onsets by as much.", "The remaining notes are on the crystal's structure and ground state.", "The crystal's relaxation moved far from the starting structure."]}, "run_times": {"this_property": ["HSE06 single point with band energies (10 atoms, 32 k-points, bands at 3 k-points): 49 s on 16 vCPUs (Intel Xeon).", "r²SCAN+rVV10 single point with independent-particle optics (10 atoms, 4×4×4 k-mesh, 109 bands, k·p interpolation between the k-points): 79 s on 4 vCPUs (Intel Xeon).", "r²SCAN+rVV10 single point with independent-particle optics (10 atoms, 4×4×4 k-mesh, 1 k-point for the optics, 21 empty bands): 77 s on 4 vCPUs (Intel Xeon).", "Together these used 23 vCPU-minutes."]}}